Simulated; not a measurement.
{"formula": "Li2CuHgCl6", "space_group": "P1", "property": "magnetic ground state among collinear orders", "method": {"name": "r²SCAN", "program": "dft", "known_error": "On insulators without a U in our tests, it told rightly whether a magnet has a net moment or is an antiferromagnet in 124 of 135, missed measured ordered moments by 0.4 μB on average, and gave an order to 9 of 22 that really have none. Its competing phases and elements may have used any of our builds. Put on one zero, their energies agreed within 0.13 meV per atom in nine of ten, but about one magnetic run in fifty ended in another state."}, "notes": ["The moments are spins alone, and a site's is that within a sphere whose radius is about 0.4 of its atom's shortest bond.", "A label such as Cl1 counts that element's sites, in the structure's order.", "The values with spin–orbit coupling rest on a further run, with no atom moved and the spins started along c. All the others leave it out.", "r²SCAN binds monovalent Cu in halides too weakly against divalent Cu and the metal, by 0.3 to 0.5 eV for each Cu atom in our tests against measurement. So it makes the real CuCl, CuBr and CuI unstable, and halides with less Cu too stable."], "caution": "Some of these results are doubtful; see the notes after them.", "values": {"magnetic_order": "antiferromagnetic", "kind_of_order_is_decided_in_this_method": true, "net_moment_μB_per_formula_unit": 0.0, "site_moments_μB": {"Cu": [0.57, -0.57], "Cl1": [0.08, -0.08], "Cl3": [0.09, -0.09], "Cl4": [0.08, -0.08], "Cl6": [0.07, -0.07]}, "with_spin_orbit": {"sizes_of_spin_moments_μB": {"Cu": 0.57}}, "without_it_on_the_same_k_points": {"sizes_of_spin_moments_μB": {"Cu": 0.57}}, "list_of_orders": [{"order": "the ground state's order (spins opposed in none of the Cu–Cu pairs at 6.23 Å, all at 6.48 Å and none at 6.72 Å)", "energy_meV_per_magnetic_atom": -0.8}, {"order": "spins opposed in all of the Cu–Cu pairs at 6.23 Å, none at 6.48 Å and none at 6.72 Å", "energy_meV_per_magnetic_atom": -0.5}, {"order": "spins opposed in all of the Cu–Cu pairs at 6.23 Å, all at 6.48 Å and all at 6.72 Å", "energy_meV_per_magnetic_atom": -0.3}, {"order": "spins opposed in none of the Cu–Cu pairs at 6.23 Å, none at 6.48 Å and all at 6.72 Å", "energy_meV_per_magnetic_atom": -0.2}, {"order": "parallel spins", "energy_meV_per_magnetic_atom": 0}]}, "structure": {"cell": {"a": 6.225, "b": 6.476, "c": 6.717, "alpha": 68.93, "beta": 65.59, "gamma": 66.12}, "sites": [["Li", "1a", 0, 0, 0], ["Li", "1a", 0.4128, 0.5778, 0.5247], ["Cu", "1a", 0.6524, 0.7178, 0.9475], ["Hg", "1a", 0.1452, 0.2393, 0.4155], ["Cl", "1a", 0.276, 0.6622, 0.1789], ["Cl", "1a", 0.3483, 0.1766, 0.6776], ["Cl", "1a", 0.6028, 0.9184, 0.1923], ["Cl", "1a", 0.6947, 0.4997, 0.7262], ["Cl", "1a", 0.8889, 0.2999, 0.2061], ["Cl", "1a", 1.01, 0.8147, 0.7251]], "relaxed_in": "r²SCAN", "starting_structure": "a calculated one from the Alexandria database"}, "ground_state": {"method": "r²SCAN", "program": "dft", "energy_above_hull_meV_per_atom": 41}, "notes_on_the_results": {"notes": ["By their coarse meshes of k-points, the list's energies can be several meV off.", "The lowest orders that were compared lie within 1 meV per magnetic atom of each other, so in this method the crystal would order only below about 10 K, if at all, unless other pairs of spins couple more strongly.", "The crystal's relaxation moved far from the starting structure.", "Spins are parallel out to 6.23 Å, and opposed in all of the Cu–Cu pairs at 6.48 Å and in none at 6.72 Å. The spins form alternating (010) layers, 5.8 Å apart. With its spins parallel, the net moment is 1.00 μB per formula unit, which counts the spin outside the spheres too.", "This is the lowest state found from 13 collinear starts. The list's distances and energies, per Cu, are from rougher runs with fewer k-points, on the structure relaxed from parallel spins. With the full k-points, and relaxed only where that promised a gain, this state lies 0.8 meV per Cu below parallel spins. Relaxing this order promised next to no gain, so its structure is the one to which the parallel start relaxed. The list leaves out further states, from 0.0 up.", "Without a U, the gap in r²SCAN of a compound with moments on an open d shell can be several times too narrow."]}}